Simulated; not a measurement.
{"formula": "LaRhIn4", "space_group": "Pmma", "property": "orbital make-up of the electronic states", "method": {"name": "r²SCAN, with Löwdin's projections of the states", "program": "our DFT code", "known_error": "In our tests on 61 crystals, our DFT code and VASP agreed within 0.05 eV on a centre and 1 point on a share nine times in ten, but another choice of orbitals often changes a share by 10 to 60% of itself, and typically moves a centre by 0.1 eV, or by 0.3 for an early metal's d and 0.7 for a metal's p."}, "notes": ["Our DFT code projects the states on free atoms' orbitals, made orthogonal by Löwdin's method, and our own script averages over energy, so counts and shares are approximate.", "A shell's centre is the mean energy of the middle 80% of its filled states, over all its element's atoms, and its marks are the means around their 10% and 90% points. Its count includes its share of the bonds, so a formally empty shell has one too.", "Energies are from the Fermi level, and states are counted down to −12 eV, or −17 for La 5d, In 5s and In 5p. A shell may have gaps between its marks, so its centre is a mean and needn't be a level. Weight in a distant band can pull a mark far out, and the centre too.", "Densities of states are of both spins, and are converged to about 5%, except beside narrow peaks and in dips. Those at the Fermi level are averaged over about 0.1 eV, so beside a steep edge they take in its tail.", "The rest of the states lies in shells that aren't named, such as most elements' outer s, or in no orbital, as between the atoms. Most metals' empty p shells aren't projected on, so their neighbours' counts and shares take in part of that weight.", "The d shell of La is wide enough to take in part of the neighbours' states, so its weight in the filled states and at the Fermi level can be too high.", "The f shell of La is empty in the free atom, so its count is mixed in from other states, and its weight in the filled states and at the Fermi level depends much on the projection.", "These states are calculated without spin–orbit coupling, which would split In 5p."], "caution": "The crystal's structure or ground state is in some doubt; see the notes after the results.", "structure": {"cell": {"a": 8.463, "b": 4.453, "c": 7.48}, "sites": [["La", "2e", 0.25, 0, 0.3874], ["Rh", "2e", 0.25, 0, 0.798], ["In", "2a", 0, 0, 0], ["In", "2f", 0.25, 0.5, 0.0564], ["In", "4j", 0.0655, 0.5, 0.6867]], "relaxed_in": "r²SCAN", "starting_structure": "a calculated one from the Alexandria database"}, "values": {"filled_shells": {"La 5d": {"electrons_per_atom": 2.2, "centre_eV": -2.61, "lower_mark_eV": -6.4, "upper_mark_eV": -0.7}, "La 4f": {"electrons_per_atom": 0.2, "centre_eV": -1.69, "lower_mark_eV": -4.1, "upper_mark_eV": -0.4}, "Rh 4d": {"electrons_per_atom": 8.4, "centre_eV": -2.94, "lower_mark_eV": -4.4, "upper_mark_eV": -1.6}, "In 5s": {"electrons_per_atom": 1.0, "centre_eV": -6.23, "lower_mark_eV": -9.1, "upper_mark_eV": -2.9}, "In 5p": {"electrons_per_atom": 2.0, "centre_eV": -3.51, "lower_mark_eV": -7.7, "upper_mark_eV": -1.1}}, "states_at_the_fermi_level_per_eV_per_atom": 0.3, "mean_states_per_eV_per_atom_in_ranges_from_the_fermi_level": {"−1.5 to 0 eV": 0.36, "−0.3 to 0 eV": 0.14, "0 to 0.3 eV": 0.69, "0 to 1.5 eV": 0.8}, "shares_at_the_fermi_level_percent": {"In 5p": 29, "La 5d": 28, "Rh 4d": 18, "In 5s": 15, "La 4f": 6, "the rest": 5}, "states_at_the_fermi_level_per_eV_per_atom_of_its_element": {"La 5d": 0.51, "La 4f": 0.11, "Rh 4d": 0.32, "In 5s": 0.066, "In 5p": 0.13}}, "ground_state": {"method": "r²SCAN", "program": "our DFT code", "energy_above_hull_meV_per_atom": 28, "magnetic_order": "none"}, "notes_on_the_results": {"notes": ["Within 1.5 eV of the Fermi level the density of states, per eV and atom and averaged over about 0.1 eV, is highest (2.08) at the upper end of that range. Within 1.5 eV of the Fermi level it is lowest (0.13) at −0.20 eV.", "The remaining notes are on the crystal's structure and ground state.", "The crystal lies 28 meV per atom above another structure of this formula, one from Alexandria in space group Cmcm."]}, "run_times": {"this_property": ["Our DFT code, r²SCAN single point with density of states (12 atoms, 200 k-points, 1,080-point k-mesh for the density of states): 48 s on 16 vCPUs (Intel Xeon)."]}}